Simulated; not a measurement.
{"formula": "Ra2HoCu2CoO7", "space_group": "Pmmm", "property": "relaxed structure and formation energy", "method": {"name": "r²SCAN+U (U = 2.3 eV on Co)", "program": "our DFT code", "known_error": "On oxides and halides with a U in our tests, it missed measured formation enthalpies by 0.03 eV per atom and volumes by 1% on average."}, "notes": ["DFT took every step of the relaxation. No distortion of lower symmetry was looked for, except any that an order of spins or orbitals brings, so the crystal may be unstable against one.", "The hull is built from a list of measured and predicted phases of these elements, in the same method. Most of those were relaxed by a learned potential and then loosely by DFT, which in a few left the potential's cell as it was.", "The energies of the metals with a U, and of O₂, F₂ and Cl₂, each have a shift that is fitted to measured formation enthalpies.", "A label such as O1 counts that element's sites, in the structure's order.", "Our list of phases has no other structure of this formula, so none was compared.", "Nearly all the compounds of Ra from which the hull is built are copies of like elements' compounds, so a missing competing phase is likelier than usual.", "Ho is calculated as trivalent, with its 4f electrons held in the core, so their moment and levels are left out. Its PAW file is pslibrary's, regenerated with an added f projector that was set by agreement with VASP.", "Holding 4f in the core leaves false steps in formation energy from one lanthanide to the next. In our tests against measurement, and relative to La₂O₃, the sesquioxides in plain r²SCAN are bound too weakly by 0.4 eV for each Pr, 0.25 for Nd and 0.1 for Sm, and too strongly by up to 0.1 for Tb to Er and 0.2 for Tm. Gd's and Lu's, with 4f in the valence, are 0.15 and 0.2 too weak on that scale. The steps are smaller in alloys. The energy above the hull mostly cancels these steps. r²SCAN binds monovalent Cu in oxides too weakly against divalent Cu and the metal, by about 0.1 eV for each Cu atom in our test against measurement. So it makes Cu₂O unstable against CuO and Cu, though the real one is stable. A frozen 4f shell overstates the lanthanides' contraction. In our r²SCAN tests against measured cells, insulators' volumes were typically 2% too large with Pr or Nd and 1 to 2% too small with Dy to Tm, against 0.5% too large with Y, La or Lu.", "Radium has no stable isotope, so this crystal is radioactive.", "Its gap is called direct or indirect in the zone of the magnetic cell, which is twice as large as the crystal's primitive cell and folds its bands.", "r²SCAN+U can choose the wrong magnetic order, or give one to a crystal that really has none."], "caution": "Some of these results are doubtful; see the notes after them.", "structure": {"cell": {"a": 3.87, "b": 3.872, "c": 12.103}, "sites": [["Ra", "2q", 0, 0, 0.3113], ["Ho", "1a", 0, 0, 0], ["Cu", "2t", 0.5, 0.5, 0.1277], ["Co", "1h", 0.5, 0.5, 0.5], ["O", "1d", 0.5, 0, 0.5], ["O", "2r", 0, 0.5, 0.1163], ["O", "2s", 0.5, 0, 0.1156], ["O", "2t", 0.5, 0.5, 0.3516]], "relaxed_in": "r²SCAN+U (U = 2.3 eV on Co)", "before_relaxation": {"source": "a guess, made by putting other elements into another crystal's structure, with its cell estimated from like compounds, by learned potentials and a fit to DFT's volumes", "space_group": "Pmmm", "cell": {"a": 3.865, "b": 3.907, "c": 11.826}, "sites": [["Ra", "2q", 0, 0, 0.3156], ["Ho", "1a", 0, 0, 0], ["Cu", "2t", 0.5, 0.5, 0.1405], ["Co", "1h", 0.5, 0.5, 0.5], ["O", "1d", 0.5, 0, 0.5], ["O", "2r", 0, 0.5, 0.1207], ["O", "2s", 0.5, 0, 0.1208], ["O", "2t", 0.5, 0.5, 0.3469]]}}, "values": {"formation_energy_eV_per_atom": -2.127, "energy_above_hull_meV_per_atom": 32, "band_gap_eV": 0.35, "gap_is_direct": false, "least_direct_gap_eV": 0.47, "density_g_per_cm3": 8.38, "volume_Å3_per_atom": 13.95, "magnetic_order_without_4f_moments": "antiferromagnetic", "kind_of_order_is_decided_in_this_method": true, "net_moment_without_4f_moments_μB_per_formula_unit": 0.0, "dimensions_of_bonding": 3, "is_polar": false, "nearest_neighbours_Å": {"Co–O": 1.8, "Cu–O": 1.94, "Ho–O": 2.39, "Ra–O": 2.78}, "neighbours": {"Ra": "10 O at 2.78 to 3.06 Å", "Ho": "8 O at 2.39 Å [HoO₈ cube]", "Cu": "5 O (4 at 1.94 and 1 at 2.71 Å) [CuO₄ square]", "Co": "4 O (2 at 1.80 and 2 at 1.94 Å) [CoO₄ square]", "O1": "2 Co at 1.94 Å (180° apart) and 4 Ra at 2.99 Å", "O2 and O3": "2 Cu at 1.94 Å (171 to 172° apart), 2 Ho at 2.39 Å and 2 Ra at 3.05 to 3.06 Å", "O4": "1 Co at 1.80 Å, 1 Cu at 2.71 Å and 4 Ra at 2.78 Å"}, "shortest_distances_of_other_pairs_Å": {"Cu–Cu": 3.09, "Ho–Cu": 3.14, "Ra–Cu": 3.53, "Ra–Co": 3.56, "Ra–Ho": 3.77, "Ra–Ra": 3.87, "Ho–Ho": 3.87, "Co–Co": 3.87}, "lowest_mixture_of_other_formulas": [{"formula": "Ra4HoCu3O9", "space_group": "Pm-3n", "share_of_atoms": 0.378, "formation_energy_eV_per_atom": -2.256, "structure_is_by_analogy": true}, {"formula": "RaHo2CuO5", "space_group": "Pnma", "share_of_atoms": 0.185, "formation_energy_eV_per_atom": -3.069, "structure_is_by_analogy": true}, {"formula": "Co3O4", "space_group": "Fd-3m", "share_of_atoms": 0.179, "formation_energy_eV_per_atom": -1.309, "structure_is_from": "the Materials Project"}, {"formula": "Ra2HoCu3O6", "space_group": "P4/mmm", "share_of_atoms": 0.164, "formation_energy_eV_per_atom": -2.148, "structure_is_by_analogy": true}, {"formula": "Ra2Cu3O6", "space_group": "P2/m", "share_of_atoms": 0.094, "formation_energy_eV_per_atom": -1.62, "structure_is_by_analogy": true}], "energy_above_that_mixture_meV_per_atom": 32}, "notes_on_the_results": {"notes": ["Through its 10 O, Ra shares faces with 4 Ra, 1 Ho and 4 Cu, edges with 1 Ra and 4 Co, and corners with 6 Ra and 4 Ho. Through its 8 O, Ho shares faces with 2 Ra, edges with 4 Ho and 8 Cu, and corners with 8 Ra. Through its 5 O, Cu shares faces with 4 Ra, edges with 4 Ho, and corners with 4 Cu (Cu–O–Cu 171 to 172°) and 1 Co. Through its 4 O, Co shares edges with 8 Ra, and corners with 2 Cu and 2 Co (Co–O–Co 180°).", "The formation energy is relative to bcc Ra, hcp Ho (taken without spin, though weak 5d moments would lower that metal by about 20 meV per atom in r²SCAN with 4f frozen), fcc Cu, Co's fitted energy and O₂'s fitted energy.", "The relaxed crystal is itself among the listed phases, one built by analogy with a form of Ba₂HoCu₂CoO₇.", "Occupations of the d shells' natural orbitals, out of 1 for each spin, with U = 2.3 eV on Co: Co, majority 1.00 × 3, 0.96, 0.58 and minority 1.00, 0.94, 0.41, 0.17, 0.16.", "The electrons with a U may settle in several states, and this is the lowest that a search found in this cell. The orbitals with a U have less symmetry than the starting structure, and the atoms were free to follow.", "Its bands and formation energy have no values with spin–orbit coupling, since VASP, which has to add it for this crystal, doesn't find our DFT code's moments in r²SCAN+U.", "The crystal has moments on Cu, which has no U, and in our tests on such compounds the gap in r²SCAN+U was typically a third of HSE06's."]}, "run_times": {"relaxation_and_ground_state": ["Our DFT code, r²SCAN+U single point, 10 runs: from 17 s (13 atoms, 112 k-points, light settings) to 98 s (13 atoms, 50 k-points, spin-polarised) on 4 vCPUs, summing to 7.9 min.", "Our DFT code, r²SCAN+U single point, 14 runs (26 atoms, 56 k-points, spin-polarised, light settings): 14 to 54 s each on 16 vCPUs, summing to 5.8 min.", "Our DFT code, r²SCAN+U search for the lowest filling of the orbitals, 2 runs (spin-polarised, light settings): 21 s (26 atoms, 9 k-points) and 48 s (13 atoms, 12 k-points) on 4 vCPUs (AMD EPYC).", "Our DFT code, r²SCAN+U relaxation, with its SCF unconverged (13 atoms, 200 k-points, spin-polarised, 3 steps): 3.2 min on 16 vCPUs (AMD EPYC).", "Our DFT code, r²SCAN+U relaxation, 7 runs (spin-polarised): from 3.0 min (13 atoms, 484 k-points, 6 steps) to 20 min (26 atoms, 120 k-points, 13 steps) on 16 vCPUs, summing to 84 min.", "Our DFT code, r²SCAN+U single point with band energies, 5 runs (26 atoms, 100 k-points, spin-polarised): from 59 s (bands at 8 k-points) to 89 s (bands at 115 k-points) on 16 vCPUs (AMD EPYC), summing to 5.8 min."]}}